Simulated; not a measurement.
{"formula": "Y2CuGa", "space_group": "P4/mmm", "property": "orbital make-up of the electronic states", "method": {"name": "r²SCAN, with Löwdin's projections of the states", "program": "our DFT code", "known_error": "In our tests on 61 crystals, our DFT code and VASP agreed within 0.05 eV on a centre and 1 point on a share nine times in ten, but another choice of orbitals often changes a share by 10 to 60% of itself, and typically moves a centre by 0.1 eV, or by 0.3 for an early metal's d and 0.7 for a metal's p."}, "notes": ["Our DFT code projects the states on free atoms' orbitals, made orthogonal by Löwdin's method, and our own script averages over energy, so counts and shares are approximate.", "A shell's centre is the mean energy of the middle 80% of its filled states, over all its element's atoms, and its marks are the means around their 10% and 90% points. Its count includes its share of the bonds, so a formally empty shell has one too.", "Energies are from the Fermi level, and states are counted down to −12 eV, or −17 for Y 4d, Ga 4s and Ga 4p. A shell may have gaps between its marks, so its centre is a mean and needn't be a level. Weight in a distant band can pull a mark far out, and the centre too.", "Densities of states are of both spins, and are converged to about 5%, except beside narrow peaks and in dips. Those at the Fermi level are averaged over about 0.1 eV, so beside a steep edge they take in its tail.", "The rest of the states lies in shells that aren't named, such as most elements' outer s, or in no orbital, as between the atoms. Most metals' empty p shells aren't projected on, so their neighbours' counts and shares take in part of that weight.", "The d shell of Y is wide enough to take in part of the neighbours' states, so its weight in the filled states and at the Fermi level can be too high."], "structure": {"cell": {"a": 3.491, "c": 7.175}, "sites": [["Y", "2g", 0, 0, 0.2406], ["Cu", "1c", 0.5, 0.5, 0], ["Ga", "1d", 0.5, 0.5, 0.5]], "relaxed_in": "r²SCAN", "starting_structure": "a calculated one from the Alexandria database"}, "values": {"filled_shells": {"Y 4d": {"electrons_per_atom": 2.1, "centre_eV": -2.03, "lower_mark_eV": -5.0, "upper_mark_eV": -0.3}, "Cu 3d": {"electrons_per_atom": 9.7, "centre_eV": -3.14, "lower_mark_eV": -3.4, "upper_mark_eV": -2.7}, "Ga 4s": {"electrons_per_atom": 1.2, "centre_eV": -6.33, "lower_mark_eV": -7.7, "upper_mark_eV": -3.6}, "Ga 4p": {"electrons_per_atom": 2.3, "centre_eV": -1.9, "lower_mark_eV": -4.7, "upper_mark_eV": -0.4}}, "states_at_the_fermi_level_per_eV_per_atom": 0.61, "mean_states_per_eV_per_atom_in_ranges_from_the_fermi_level": {"−1.5 to 0 eV": 0.62, "−0.3 to 0 eV": 0.59, "0 to 0.3 eV": 0.66, "0 to 1.5 eV": 0.68}, "shares_at_the_fermi_level_percent": {"Y 4d": 68, "Ga 4p": 15, "Cu 3d": 5, "Ga 4s": 1, "the rest": 11}, "states_at_the_fermi_level_per_eV_per_atom_of_its_element": {"Y 4d": 0.83, "Cu 3d": 0.12, "Ga 4s": 0.027, "Ga 4p": 0.37}}, "ground_state": {"method": "r²SCAN", "program": "our DFT code", "energy_above_hull_meV_per_atom": 60, "magnetic_order": "none"}, "notes_on_the_results": {"notes": ["Within 1.5 eV of the Fermi level the density of states, per eV and atom and averaged over about 0.1 eV, is highest (1.20) at the upper end of that range. Within 1.5 eV of the Fermi level it is lowest (0.26) at +0.85 eV.", "The remaining notes are on the crystal's structure and ground state.", "Another structure of this formula, one built by analogy with a form of Pm₂CuGa, in space group Fm-3m, lies 17 meV per atom below the crystal."]}, "run_times": {"this_property": ["Our DFT code, r²SCAN single point with density of states (4 atoms, 500 k-points, 3,249-point k-mesh for the density of states): 32 s on 4 vCPUs (Intel Xeon)."]}}